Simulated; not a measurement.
{"formula": "Ba2MnNbO6", "space_group": "C2/c", "property": "electric field gradients and quadrupole couplings", "method": {"name": "r²SCAN+U (U = 1.7 eV on Mn)", "program": "dft", "known_error": "In our tests on 74 crystals, none a known magnet or with a U, 83 quadrupole couplings lay typically 10% from the measured ones, but small ones can be far off, and in four salts with nearly degenerate d orbitals Fe's Mössbauer splittings were mostly 1.6 to 3 times too large."}, "notes": ["The gradients are for atoms at rest. Vzz is the tensor's principal value of largest size. A coupling is the size of eQVzz/h, for the isotope's tabulated quadrupole moment Q (Stone, IAEA, INDC(NDS)-0833, 2021). A site's number counts its element's sites in the structure's order.", "The gradients are those of the magnetic state, whose order, uneven filling of the orbitals or slight distortion can give a site a gradient or an asymmetry that the structure's symmetry forbids. Where it makes a site's atoms differ, the largest is given. An NQR line leaves out the hyperfine field of that order, which would split it.", "The remaining notes are on the crystal's structure and ground state.", "In our tests on oxides, the gap in r²SCAN with a U missed measured ones by 0.5 eV on average, and was about as often too wide as too narrow.", "r²SCAN+U can choose the wrong magnetic order, or give one to a crystal that really has none."], "caution": "Some of these results are doubtful; see the notes after them.", "structure": {"cell": {"a": 9.834, "b": 5.824, "c": 9.861, "beta": 107.78}, "sites": [["Ba", "8f", 0.1249, 0.2418, 0.6254], ["Mn", "4c", 0.25, 0.25, 0], ["Nb", "4e", 0, 0.2624, 0.25], ["O", "8f", 0.1185, 0.0354, 0.3701], ["O", "8f", 0.1264, 0.2673, 0.1236], ["O", "8f", 0.1266, 0.4787, 0.873]], "relaxed_in": "r²SCAN+U (U = 1.7 eV on Mn)", "starting_structure": "a calculated one from the Materials Project"}, "values": {"sites": {"Ba": {"Vzz_1e21_V_per_m2": 3.19, "asymmetry": 0.87, "isotope": "137Ba", "quadrupole_coupling_size_MHz": 18.2, "highest_NQR_line_MHz": 10.2}, "Mn": {"Vzz_1e21_V_per_m2": -3.14, "asymmetry": 0.42, "isotope": "55Mn", "quadrupole_coupling_size_MHz": 25.1, "highest_NQR_line_MHz": 7.29}, "Nb": {"Vzz_1e21_V_per_m2": 2.3, "asymmetry": 0.2, "Vzz_axis": "towards a neighbouring O", "isotope": "93Nb", "quadrupole_coupling_size_MHz": 17.8, "highest_NQR_line_MHz": 2.95}, "O1": {"Vzz_1e21_V_per_m2": 1.35, "asymmetry": 0.09, "isotope": "17O", "quadrupole_coupling_size_MHz": 0.838, "highest_NQR_line_MHz": 0.251}, "O2": {"Vzz_1e21_V_per_m2": 5.23, "asymmetry": 0.11, "isotope": "17O", "quadrupole_coupling_size_MHz": 3.24, "highest_NQR_line_MHz": 0.97}, "O3": {"Vzz_1e21_V_per_m2": 5.81, "asymmetry": 0.1, "isotope": "17O", "quadrupole_coupling_size_MHz": 3.6, "highest_NQR_line_MHz": 1.08}}}, "ground_state": {"method": "r²SCAN+U", "program": "dft", "energy_above_hull_meV_per_atom": 2, "magnetic_order": "antiferromagnetic"}, "notes_on_the_results": {"notes": ["By Löwdin's projections, Nb's d orbitals hold 3.11 electrons, and dxy + dx²−y² − (dxz + dyz)/2 − dz² is +0.03, with z along the axis of Vzz. These counts move charge from anions to cations, so they compare only between sites with like neighbours, and to about 0.03 electron. A positive imbalance makes Vzz more positive, but uneven p orbitals, which aren't counted, often outweigh it.", "Where the asymmetry is near 1, Vzz's sign and axis say little.", "The remaining notes are on the crystal's structure and ground state.", "The electrons with a U may settle in several states, and this is the lowest that a search found in this cell."]}, "run_times": {"this_property": ["r²SCAN+U single point with electric field gradients (40 atoms, 96 k-points, spin-polarised): 73 s on 16 vCPUs (AMD EPYC).", "r²SCAN+U single point (40 atoms, 96 k-points, spin-polarised): 2.5 min on 16 vCPUs (AMD EPYC).", "Together these used 59 vCPU-minutes."]}}